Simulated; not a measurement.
{"formula": "AgC2N3", "space_group": "P3_121", "property": "surface energy and band edges", "of": {"face": "(1 1 -2 0)", "terminations": ["N, with 2 C at 0.57 Å, 2 N at 0.94 Å, N at 1.71 Å, 2 Ag (out of Ag3C2N4) at 1.87 Å and 2 C at 2.28 Å beneath it as cut", "AgC2N4 (out of Ag3C2N4), with 2 C at 0.41 Å, 2 N at 0.77 Å, Ag3C2N4 at 1.71 Å and 2 C at 2.12 Å beneath it as cut"]}, "method": {"name": "r²SCAN+rVV10 on a slab, with HSE06 for the band edges that are marked so", "program": "dft", "known_error": "In our tests on ten faces, ionisation energies were on average 0.4 eV off in HSE06 and 0.8 in r²SCAN, and up to 1.1 and 1.7 too low (MgO), and seven faces' affinities 0.3 and 0.4 eV off on average, and up to 0.9 and 1.2; the surface energy is untested."}, "notes": ["The band edges are the crystal's own, and leave out the face's states in the gap, which either side may hold.", "Layers, chains or molecules can stay where the learned potential left them, with forces under the limit, so the outer atoms' moves are unsure.", "The cut isn't flat, but goes round some atoms.", "The cut breaks no bond between nearest neighbours.", "The slab's two sides differ, so its energy and stress are their means, and any pair of numbers is in the order of the terminations.", "The slab is bare and stoichiometric. A learned potential (PET-OMat) chose its cut and starting positions, from which r²SCAN+rVV10 relaxed it, with its middle held. A reconstruction may have been missed.", "The remaining notes are on the crystal's structure and ground state.", "The gap in r²SCAN+rVV10 is typically 20 to 30% too narrow, by our tests."], "structure": {"cell": {"a": 3.415, "c": 23.8}, "sites": [["Ag", "3a", 0.3317, 0, "1/3"], ["C", "6c", 0.0747, 0.492, 0.214], ["N", "3b", 0.2866, 0, "5/6"], ["N", "6c", 0.1435, 0.6335, 0.2598]], "relaxed_in": "r²SCAN+rVV10", "starting_structure": "a calculated one from the Materials Project", "slab": {"atoms": 162, "thickness_A": 15.4, "surface_cell": {"a": 5.91, "b": 23.8, "gamma": 90.0}}}, "values": {"mean_surface_energy_J_per_m2": 0.23, "ionisation_energy_eV": [6.81, 6.76], "electron_affinity_eV": [3.33, 3.28], "ionisation_energy_hse06_eV": [7.41, 7.36], "electron_affinity_hse06_eV": [3.04, 2.99], "filled_surface_states_above_valence_top_eV": 0.44, "mean_tensile_surface_stress_averaged_over_directions_N_per_m": 0.1, "outer_atoms_move_out_from_slab_middle_A": [{"N": -0.01}, {"Ag": -0.2, "N": 0.03, "C": 0.03}]}, "ground_state": {"method": "r²SCAN+rVV10", "program": "dft", "energy_above_hull_meV_per_atom": 411, "magnetic_order": "none"}, "run_times": {"this_property": ["The learned potential PET-OMat, first guess at the structure, which DFT may not use (18 atoms): 13 s on 4 vCPUs (Intel Xeon).", "The learned potential PET-OMat, screening and relaxations of candidate slabs, 4 runs (at most 128 atoms): from 3.3 min (1 face) to 18 min (15 faces) on 16 vCPUs (AMD EPYC), summing to 28 min.", "r²SCAN+rVV10 relaxation in a fixed cell, 4 runs (cell with vacuum): from 55 s (108 atoms, 3 k-points, 6 steps) to 2.3 min (72 atoms, 5 k-points, 16 steps) on 16 vCPUs (AMD EPYC), summing to 6.1 min.", "r²SCAN+rVV10 single point, 15 runs: from 21 s (72 atoms, 4 k-points, cell with vacuum) to 5.6 min (108 atoms, 48 k-points, cell with vacuum) on 16 vCPUs (AMD EPYC), summing to 25 min.", "r²SCAN+rVV10 single point, 4 runs (18 atoms): from 14 s to 25 s (both of those: 54 k-points) on 4 vCPUs (AMD EPYC), summing to 74 s.", "r²SCAN+rVV10 single point with band energies, 2 runs (cell with vacuum): 1.9 min (108 atoms, 6 k-points, bands at 16 k-points) and 4.3 min (162 atoms, 4 k-points, bands at 14 k-points) on 16 vCPUs.", "r²SCAN+rVV10 single point with band energies (18 atoms, 36 k-points, bands at 1 k-point): 7 s on 4 vCPUs (AMD EPYC).", "HSE06 single point with band energies (18 atoms, 36 k-points, bands at 2 k-points): 34 s on 16 vCPUs (AMD EPYC).", "HSE06 single point (72 atoms, 4 k-points, cell with vacuum): 53 min on 16 vCPUs (Intel Xeon).", "HSE06 single point (108 atoms, 3 k-points, cell with vacuum): 36 min on 32 vCPUs (AMD EPYC).", "Together these used 51 vCPU-hours.", "These runs were for 5 cuts of its faces together."]}}